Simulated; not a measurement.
{"formula": "C10H18O6Zn", "space_group": "P2_1/c", "property": "electric field gradients and quadrupole couplings", "method": {"name": "r²SCAN+rVV10", "program": "dft", "known_error": "In our tests on 74 crystals, 83 quadrupole couplings of various elements lay typically 10% from the measured ones, and within 25% four times in five, though small ones can be far off."}, "notes": ["The gradients are for atoms at rest. Vzz is the tensor's principal value of largest size. A coupling is the size of eQVzz/h, for the isotope's tabulated quadrupole moment Q (Stone, IAEA, INDC(NDS)-0833, 2021). A site's number counts its element's sites in the structure's order.", "Our tests had no ²H. Where water or a CH₃, NH₃ or NH₄ group turns, a measured coupling is an average, and can be far smaller.", "The remaining notes are on the crystal's structure and ground state.", "In a crystal of molecules, the gap in r²SCAN+rVV10 was typically 35 to 45% narrower than by G₀W₀ in our tests."], "caution": "Some of these results are doubtful; see the notes after them.", "values": {"sites": {"Zn": {"Vzz_1e21_V_per_m2": 4.11, "asymmetry": 0.95, "Vzz_axis": "towards a neighbouring O", "isotope": "67Zn", "quadrupole_coupling_size_MHz": 12.1, "highest_NQR_line_MHz": 3.23}, "H1": {"Vzz_1e21_V_per_m2": 3.59, "asymmetry": 0.13, "isotope": "2H", "quadrupole_coupling_size_MHz": 0.248, "highest_NQR_line_MHz": 0.194}, "H2": {"Vzz_1e21_V_per_m2": 3.48, "asymmetry": 0.14, "isotope": "2H", "quadrupole_coupling_size_MHz": 0.24, "highest_NQR_line_MHz": 0.189}, "H3": {"Vzz_1e21_V_per_m2": 2.75, "asymmetry": 0.03, "isotope": "2H", "quadrupole_coupling_size_MHz": 0.19, "highest_NQR_line_MHz": 0.144}, "H4": {"Vzz_1e21_V_per_m2": 2.74, "asymmetry": 0.03, "isotope": "2H", "quadrupole_coupling_size_MHz": 0.189, "highest_NQR_line_MHz": 0.143}, "H5": {"Vzz_1e21_V_per_m2": 2.78, "asymmetry": 0.03, "isotope": "2H", "quadrupole_coupling_size_MHz": 0.192, "highest_NQR_line_MHz": 0.145}, "H6": {"Vzz_1e21_V_per_m2": 2.72, "asymmetry": 0.03, "isotope": "2H", "quadrupole_coupling_size_MHz": 0.188, "highest_NQR_line_MHz": 0.143}, "H7": {"Vzz_1e21_V_per_m2": 2.84, "asymmetry": 0.03, "isotope": "2H", "quadrupole_coupling_size_MHz": 0.197, "highest_NQR_line_MHz": 0.149}, "H8": {"Vzz_1e21_V_per_m2": 2.94, "asymmetry": 0.14, "isotope": "2H", "quadrupole_coupling_size_MHz": 0.203, "highest_NQR_line_MHz": 0.159}, "H9": {"Vzz_1e21_V_per_m2": 2.84, "asymmetry": 0.03, "isotope": "2H", "quadrupole_coupling_size_MHz": 0.197, "highest_NQR_line_MHz": 0.149}, "C1": {"Vzz_1e21_V_per_m2": 4.38, "asymmetry": 0.59}, "C2": {"Vzz_1e21_V_per_m2": 4.33, "asymmetry": 0.58}, "C3": {"Vzz_1e21_V_per_m2": 0.57, "asymmetry": 0.07}, "C4": {"Vzz_1e21_V_per_m2": 0.156, "asymmetry": 0.36}, "C5": {"Vzz_1e21_V_per_m2": 0.51, "asymmetry": 0.38}, "O1": {"Vzz_1e21_V_per_m2": -15.1, "asymmetry": 0.64, "isotope": "17O", "quadrupole_coupling_size_MHz": 9.32, "highest_NQR_line_MHz": 2.62}, "O2": {"Vzz_1e21_V_per_m2": -12.7, "asymmetry": 0.67, "isotope": "17O", "quadrupole_coupling_size_MHz": 7.86, "highest_NQR_line_MHz": 2.2}, "O3": {"Vzz_1e21_V_per_m2": -12.4, "asymmetry": 0.68, "isotope": "17O", "quadrupole_coupling_size_MHz": 7.66, "highest_NQR_line_MHz": 2.14}}}, "structure": {"cell": {"a": 10.657, "b": 5.273, "c": 10.959, "beta": 105.7}, "sites": [["Zn", "2a", 0, 0, 0], ["H", "4e", 0.0664, 0.2147, 0.7304], ["H", "4e", 0.0899, 0.0388, 0.6235], ["H", "4e", 0.2572, 0.555, 0.8963], ["H", "4e", 0.2904, 0.1649, 0.2896], ["H", "4e", 0.3422, 0.6472, 0.2879], ["H", "4e", 0.3577, 0.0369, 0.6593], ["H", "4e", 0.4093, 0.1105, 0.4368], ["H", "4e", 0.4196, 0.0468, 0.0689], ["H", "4e", 0.4661, 0.7215, 0.212], ["C", "4e", 0.2393, 0.1728, 0.9474], ["C", "4e", 0.2689, 0.6791, 0.6067], ["C", "4e", 0.3053, 0.1259, 0.3904], ["C", "4e", 0.3152, 0.0169, 0.0434], ["C", "4e", 0.3662, 0.6562, 0.1972], ["O", "4e", 0.0643, 0.2106, 0.6408], ["O", "4e", 0.1164, 0.1576, 0.9021], ["O", "4e", 0.1498, 0.7321, 0.5927]], "relaxed_in": "r²SCAN+rVV10", "starting_structure": "a measured one from the Crystallography Open Database"}, "ground_state": {"method": "r²SCAN+rVV10", "program": "dft", "energy_above_hull_meV_per_atom": 114, "magnetic_order": "none"}, "notes_on_the_results": {"notes": ["Where the asymmetry is near 1, Vzz's sign and axis say little."]}, "run_times": {"this_property": ["r²SCAN+rVV10 single point with electric field gradients (70 atoms, 72 k-points): 16 s on 16 vCPUs (AMD EPYC)."]}}